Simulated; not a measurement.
{"formula": "TlAg2IrCl6", "space_group": "R-3", "property": "Bader charges", "method": {"name": "r²SCAN+rVV10, with Bader's analysis of the density", "program": "our DFT code", "known_error": "In our tests on over 100 crystals, our DFT code's and VASP's mean charges of an element differed by 0.01 e in the median, and by about 0.3 e at most, in perchlorates, where our DFT code's match a calculation with all the electrons."}, "notes": ["A Bader charge is not an oxidation state: in a salt it's usually smaller, and in an alloy it also counts how the atoms share the space.", "Our own script averages the atoms' charges, and gives any maximum of the density on a bond between two like atoms of a non-metal or metalloid to those atoms.", "The values leave out spin–orbit coupling.", "The remaining notes are on the crystal's structure and ground state.", "r²SCAN+rVV10 puts Cu's and Ag's filled d levels too high, so such a compound's gap is typically 1 to 2 eV too narrow, and can close.", "With spin–orbit coupling a gap in r²SCAN+rVV10 is usually too narrow, so it needn't be nearer the real one than the gap without."], "structure": {"cell": {"a": 6.662, "c": 19.975}, "sites": [["Tl", "3a", 0, 0, 0], ["Ag", "6c", 0, 0, 0.1608], ["Ir", "3b", 0, 0, 0.5], ["Cl", "18f", -0.0231, 0.2752, 0.5682]], "relaxed_in": "r²SCAN+rVV10", "starting_structure": "a calculated one from the Alexandria database"}, "values": {"mean_charges_e": {"Tl": 0.75, "Ag": 0.59, "Ir": 1.06, "Cl": -0.5}, "mean_basin_volumes_Å3": {"Tl": 31.5, "Ag": 18.9, "Ir": 14.7, "Cl": 27.4}}, "ground_state": {"method": "r²SCAN+rVV10", "program": "our DFT code", "energy_above_hull_meV_per_atom": 37, "magnetic_order": "none"}, "notes_on_the_results": {"notes": ["The basins leave out 3% of the cell, where the density is under 0.001 electrons per bohr³."]}, "run_times": {"this_property": ["Our DFT code, r²SCAN+rVV10 single point with Bader charges (10 atoms, 196 k-points): 28 s on 4 vCPUs (Intel Xeon)."]}}